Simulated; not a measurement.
{"formula": "Li3Sc2PuSe6", "space_group": "C2/m", "property": "refractive index and optical absorption", "method": {"name": "r²SCAN by independent particles, moved to HSE06's gap, without excitons, local fields, phonons or spin–orbit coupling", "program": "dft", "known_error": "We have no test on magnets, and in our tests on 54 other crystals with direct gaps over 1.2 eV, it missed the refractive index measured below the gap by 3% on average."}, "notes": ["Spin–orbit coupling, which is left out, splits a partly filled f shell, and may change the gap and this spectrum markedly.", "The onsets share the error of HSE06's gap. We have no test on such magnets, and in our tests on four magnetic dioxides of actinides HSE06 missed the measured gap by 0.3 eV on average.", "The remaining notes are on the crystal's structure and ground state.", "A partly filled 5f shell has several states in r²SCAN, and a calculation can end in one that is up to 0.1 eV per atom above the lowest, with another gap and another ranking of the magnetic orders.", "r²SCAN puts the filled 5f levels of plutonium too high and the empty ones too low, so the real gap may be much wider than r²SCAN's.", "With spin–orbit coupling a gap in r²SCAN is usually too narrow, so it needn't be nearer the real one than the gap without.", "r²SCAN can choose the wrong magnetic order, or give one to a crystal that really has none."], "caution": "Some of these results are doubtful; see the notes after them.", "structure": {"cell": {"a": 6.861, "b": 11.95, "c": 6.816, "beta": 109.77}, "sites": [["Li", "2a", 0, 0, 0], ["Li", "4g", 0, 0.3336, 0], ["Sc", "4h", 0, 0.1669, 0.5], ["Pu", "2d", 0, 0.5, 0.5], ["Se", "4i", 0.2314, 0, 0.7469], ["Se", "8j", 0.2431, 0.1759, 0.2555]], "relaxed_in": "r²SCAN", "starting_structure": "a calculated one from the Alexandria database"}, "values": {"refractive_index_at_long_wavelengths": 2.53, "electronic_permittivity": 6.39, "refractive_index_at_589_nm": 2.76, "refractive_index_at_589_nm_by_polarisation": {"nearly perpendicular to the ab plane": 2.54, "at 13° from a": 2.86, "at 13° from b": 2.87}, "birefringence_at_long_wavelengths": 0.205, "birefringence_at_589_nm": 0.331, "abbe_number": null, "onset_of_direct_absorption_at_1_per_μm_eV": 2.28, "onset_above_band_gap_eV": 0.28, "onset_of_direct_absorption_at_10_per_μm_eV": 3.01, "direct_absorption_at_589_nm_per_μm": 0, "efficiency_of_an_ideal_solar_cell_0.5_μm_thick_by_direct_absorption_percent": 14.2}, "ground_state": {"method": "r²SCAN", "program": "dft", "energy_above_hull_meV_per_atom": 10, "magnetic_order": "antiferromagnetic", "kind_of_order_is_decided_in_this_method": false}, "notes_on_the_results": {"notes": ["Every transition is moved up by 1.17 eV, which makes the least direct gap 2.14 eV, as in HSE06. The band gap in HSE06 is 1.99 eV, and without phonons nothing is absorbed between the two.", "The transition across r²SCAN's least direct gap is forbidden or nearly so: its Kane energy 2|p|²/m is under 0.01 eV. The first transition at that point whose mean Kane energy is 1 eV or more lies 2.51 eV higher.", "Some polarisation reaches 1 per μm at 2.25 eV, and at 2.39 eV all of them do, a spread of 0.14 eV. The first polarisation lies at 16° from b and the last at 30° from c, 74° apart.", "Up to 9 eV, the mean ε₂, smoothed by 0.1 eV, has peaks of 8.7 at 4.4 eV and 7.9 at 6.1 eV.", "The mean index rises by 0.2100 from 656 to 486 nm, for an Abbe number of 8.4, which doesn't count, since the crystal absorbs at or near those wavelengths.", "Sunlight (AM1.5G) offers 14.7 mA/cm² above the band gap of 1.99 eV, of which a film 500 nm thick on a mirror, with no reflection at its front, absorbs 9.2 by direct transitions. With only the radiative loss of a perfect absorber with that gap, a film's efficiency would be 14.2%. That is as uncertain as the absorption near the edge.", "The shift exceeds the gap that it corrects, so the strength of the absorption near the edge is uncertain. Where that absorption is strong, the index is uncertain too, even at long wavelengths. In a magnet one shift for all transitions is crude, and those within an ion's own shell, which colour many such crystals, are missing. With Pu, spin–orbit coupling could lower the edge by anything from almost nothing to about 1.2 eV, and no value from this spectrum is corrected for that. If p, d or f levels of Pu form a band edge, spin–orbit coupling mixes them, which can brighten a weak or forbidden transition, though not one that parity forbids, and can shrink the spread between polarisations. r²SCAN misplaces the f levels of Pu, so the transitions from or to them are unreliable.", "The remaining notes are on the crystal's structure and ground state.", "The ground state's moments on plutonium are the spins alone, without the orbital moments that spin–orbit coupling brings. The real moments on plutonium, and their order, may be quite different, or they may vanish.", "The magnetic order is undecided, since the lowest states are too close to rank with confidence.", "The gap depends on the order: in r²SCAN and on the same k-points, another state, with a net moment of 5.0 μB per formula unit, has a gap that is 0.14 eV narrower.", "The ground state's band edges weren't searched for again with spin–orbit coupling, so its gap with that may be too wide."]}, "run_times": {"this_property": ["HSE06 single point with band energies, 2 runs (24 atoms, 18 k-points, bands at 9 k-points, spin-polarised): 23 to 24 min each on 32 vCPUs (Intel Xeon).", "PBEsol+U single point, 2 runs (24 atoms, 9 k-points, spin-polarised): 25 to 42 s each on 4 vCPUs (Intel Xeon).", "PBEsol+U search for the lowest filling of the orbitals (24 atoms, 9 k-points, spin-polarised, light settings): 5.1 min on 4 vCPUs (Intel Xeon).", "r²SCAN single point with independent-particle optics, with its SCF unconverged, 4 runs (24 atoms, 96 k-points, spin-polarised): from 2.9 min (1 k-point for the optics, 79 empty bands) to 18 min (143 empty bands) on 16 vCPUs, summing to 29 min.", "r²SCAN single point with independent-particle optics (24 atoms, 96 k-points, 143 empty bands, k·p interpolation between the k-points, spin-polarised): 72 min on 32 vCPUs (Intel Xeon).", "r²SCAN single point with independent-particle optics (24 atoms, 96 k-points, 1 k-point for the optics, 79 empty bands, spin-polarised): 30 min on 16 vCPUs (AMD EPYC).", "Together these used 80 vCPU-hours."]}}